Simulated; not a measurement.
{"material": "Hf2PbC", "structure_type": "space group P6_3/mmc", "space_group": "P6_3/mmc (194)", "method": "Plane-wave PAW DFT, on a perfect, fully ordered crystal. r²SCAN, PBEsol and RPBE each relaxed it at 0 K within its space group, and searched its primitive cell for a lower electronic or magnetic state. Each keeps its own lattice. The main method is r²SCAN, whose lattice and moments any further method takes, with no such search. Spin–orbit coupling is left out unless it's named. Each film or square line is a flawless single crystal at 295 K, with the bulk's bands, and with walls that are assumed to scatter every electron diffusely. Grain boundaries, liners, surface states and confinement are left out, so the narrowest widths only show that model's limit. It's solved in the relaxation-time approximation, in which each state takes the transport time of the nearest patch of the Fermi surface in the bulk's full Boltzmann solution for scattering by phonons. A mean is over 192 evenly spread orientations, as for long grains in series.", "lab_check": "This model passed its lab check on elemental metals' films. With diffuse faces the main method differed from 16 measured rises in resistivity of thin single-crystal films, of 6 elemental metals and nearly all from one laboratory, by 39% on average (12 too low), where our limit for passing is 50%, and gave about half of the one magnet's. It differed from 12 less certain values by a factor of 1.5 on average. An earlier study of this model missed a stricter limit on more films. Lines are unchecked. No compound has a firm check.", "conventional_cell_by_method": {"r²SCAN": {"a_A": 3.3694, "c_A": 14.5984}, "PBEsol": {"a_A": 3.3389, "c_A": 14.5515}, "RPBE": {"a_A": 3.4029, "c_A": 14.8657}}, "primitive_cell_in_r²SCAN": {"vectors_A": [[3.3694, 0.0, 0.0], [-1.6847, 2.918, 0.0], [0.0, 0.0, 14.5984]], "fractional_sites": [["Hf", 0.3333, 0.6667, 0.5818], ["Hf", 0.6667, 0.3333, 0.0818], ["Hf", 0.6667, 0.3333, 0.4182], ["Hf", 0.3333, 0.6667, 0.9182], ["Pb", 0.3333, 0.6667, 0.25], ["Pb", 0.6667, 0.3333, 0.75], ["C", 0.0, 0.0, 0.0], ["C", 0.0, 0.0, 0.5]]}, "largest_difference_from_a_fuller_solution_on_the_Cartesian_axes_at_5_to_20_nm_percent": {"r²SCAN": 1.6, "PBEsol": 1.1, "RPBE": 1.2, "r²SCAN with spin–orbit coupling": 1.6}, "widths_nm": [2, 3, 4, 5, 7, 10, 15, 20, 30, 50], "mean_resistivity_uohm_cm": {"r²SCAN": {"bulk": 25.7, "film": [74.3, 59.6, 51.8, 46.8, 40.9, 36.3, 32.6, 30.8, 29.0, 27.6], "line": [133.0, 97.9, 79.9, 69.0, 56.4, 46.9, 39.4, 35.8, 32.2, 29.4]}, "PBEsol": {"bulk": 22.3, "film": [67.1, 53.6, 46.4, 41.9, 36.5, 32.2, 28.8, 27.1, 25.4, 24.1], "line": [122.0, 89.2, 72.6, 62.5, 50.9, 42.0, 35.1, 31.7, 28.4, 25.8]}, "RPBE": {"bulk": 28.5, "film": [83.6, 67.0, 58.1, 52.5, 45.8, 40.5, 36.3, 34.2, 32.2, 30.6], "line": [152.0, 111.0, 90.4, 77.9, 63.5, 52.6, 44.1, 39.9, 35.8, 32.7]}, "r²SCAN with spin–orbit coupling": {"bulk": 43.4, "film": [116.0, 94.2, 82.4, 75.0, 66.1, 59.2, 53.7, 50.9, 48.3, 46.2], "line": [202.0, 150.0, 123.0, 107.0, 88.8, 74.7, 63.7, 58.3, 53.0, 49.0]}}, "least_and_most_of_the_orientations_tried_in_r²SCAN_uohm_cm": {"film": {"5 nm": [16.1, 93.0], "10 nm": [14.3, 72.8], "20 nm": [13.3, 62.2]}, "line": {"5 nm": [26.0, 131.0], "10 nm": [19.3, 91.0], "20 nm": [15.8, 71.2]}}, "by_top_face_in_r²SCAN_uohm_cm": {"(0001), with the current along [11-20]": {"film": {"5 nm": 16.1, "10 nm": 14.3, "20 nm": 13.3}, "line": {"5 nm": 27.0, "10 nm": 19.6, "20 nm": 15.8}}, "(0001), with the current at right angles to [11-20]": {"film": {"5 nm": 16.1, "10 nm": 14.3, "20 nm": 13.3}, "line": {"5 nm": 26.0, "10 nm": 19.3, "20 nm": 15.8}}, "(10-10), with the current along [-12-10]": {"film": {"5 nm": 22.5, "10 nm": 17.6, "20 nm": 14.9}, "line": {"5 nm": 27.0, "10 nm": 19.6, "20 nm": 15.8}}, "(10-10), with the current at right angles to [-12-10]": {"film": {"5 nm": 88.3, "10 nm": 71.3, "20 nm": 61.7}, "line": {"5 nm": 129.0, "10 nm": 91.0, "20 nm": 71.2}}, "(11-20), with the current along [1-100]": {"film": {"5 nm": 22.5, "10 nm": 17.6, "20 nm": 14.9}, "line": {"5 nm": 26.0, "10 nm": 19.3, "20 nm": 15.8}}, "(11-20), with the current at right angles to [1-100]": {"film": {"5 nm": 93.0, "10 nm": 72.8, "20 nm": 62.2}, "line": {"5 nm": 129.0, "10 nm": 91.0, "20 nm": 71.2}}, "(10-11), with the current along [-12-10]": {"film": {"5 nm": 22.5, "10 nm": 17.5, "20 nm": 14.9}, "line": {"5 nm": 27.1, "10 nm": 19.7, "20 nm": 15.9}}, "(10-11), with the current at right angles to [-12-10]": {"film": {"5 nm": 90.6, "10 nm": 71.0, "20 nm": 60.6}, "line": {"5 nm": 131.0, "10 nm": 90.3, "20 nm": 69.9}}}, "mean_resistivity_of_a_10_nm_line": {"range_across_methods_as_percent_of_their_mean": 60.0, "over_copper's_in_the_same_functional": {"r²SCAN": 5.77, "PBEsol": 5.24, "RPBE": 6.06, "r²SCAN with spin–orbit coupling": 9.2}}, "mean_resistivity_of_a_5_nm_line": {"range_across_methods_as_percent_of_their_mean": 57.0, "over_copper's_in_the_same_functional": {"r²SCAN": 4.76, "PBEsol": 4.35, "RPBE": 5.05, "r²SCAN with spin–orbit coupling": 7.4}}, "run_times": ["r²SCAN relaxation of the crystal, with a search for lower electronic states, in the DFT code (8 atoms): 55 s on 32 vCPUs (AMD EPYC).", "PBEsol relaxation of the crystal, with a search for lower electronic states, in the DFT code (8 atoms): 36 s on 32 vCPUs (AMD EPYC).", "RPBE relaxation of the crystal, with a search for lower electronic states, in the DFT code (8 atoms): 52 s on 32 vCPUs (AMD EPYC).", "r²SCAN phonons and phonon-limited resistivity, in the DFT code (8 atoms): 2,564 s on 32 vCPUs (Intel Xeon).", "PBEsol phonons and phonon-limited resistivity, in the DFT code (8 atoms): 147 s on one H100.", "RPBE phonons and phonon-limited resistivity, in the DFT code (8 atoms): 111 s on one H100.", "r²SCAN with spin–orbit coupling phonons and phonon-limited resistivity, in the DFT code (8 atoms): 494 s on one H100."]}